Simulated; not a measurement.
{"formula": "Cr2S2BrCl", "space_group": "Pmm2", "property": "magnetic ordering temperature, exchange couplings and magnons", "method": {"name": "r²SCAN+rVV10 fit to collinear orders' energies, with a classical Monte Carlo", "program": "The DFT code and UppASD 6.0.2", "known_error": "On insulators in our tests, it came within a quarter of the measured ordering temperature for 8 of 17, and was mostly too high."}, "notes": ["These values belong to the calculated collinear order, which may well not be the real one, and another order would have others.", "The couplings are from the energies of collinear orders, with the relaxed crystal held. 23 runs were made, in cells of up to 24 atoms. The k-meshes have 144 to 500 points.", "The Curie–Weiss temperature is much rougher than an ordering temperature, and can have the wrong sign where couplings compete.", "A coupling's neighbours are the number of such pairs that an atom of its first site has, on average.", "With the same couplings, quantum spins S would have mean-field and Curie–Weiss temperatures (S + 1)/S times as large as these classical ones.", "For Cr, Mn, Fe and Ni, r²SCAN's couplings are about 1.2 to 2.2 times too strong (judging by Alaei et al., arXiv:2504.15764). Classical spins order too low, which partly hides that in the temperature.", "An element's sites are numbered as they come in the structure.", "The remaining notes are on the crystal's structure and ground state.", "Without a U, the gap in r²SCAN+rVV10 of a compound with moments on an open d shell can be several times too narrow.", "r²SCAN+rVV10 can choose the wrong magnetic order, or give one to a crystal that really has none."], "caution": "Some of these results are doubtful; see the notes after them.", "structure": {"cell": {"a": 3.48, "b": 4.754, "c": 7.639}, "sites": [["Cr", "1a", 0, 0, 0], ["Cr", "1d", 0.5, 0.5, 0.2654], ["S", "1b", 0, 0.5, 0.0524], ["S", "1c", 0.5, 0, 0.2136], ["Br", "1b", 0, 0.5, 0.4993], ["Cl", "1c", 0.5, 0, 0.7889]], "relaxed_in": "r²SCAN+rVV10", "starting_structure": "a calculated one from the Materials Project"}, "values": {"curie_temperature_K": 164, "mean_field_temperature_K": 314, "curie_weiss_temperature_K": 313, "model_keeps_the_order": true, "magnon_bandwidth_meV": 80, "spin_wave_stiffness_meV_Å2": 43, "exchange_stiffness_pJ_per_m": 0.82, "mean_spins_with_what_they_induce_μB": {"Cr1": 3.0, "Cr2": 3.0}, "chief_couplings": [{"pair": "Cr1–Cr1", "distance_Å": 3.48, "neighbours": 2, "J_meV": 9.4}, {"pair": "Cr1–Cr1", "distance_Å": 4.75, "neighbours": 2, "J_meV": 7.1}, {"pair": "Cr1–Cr1", "distance_Å": 5.89, "neighbours": 4, "J_meV": 0.03}, {"pair": "Cr1–Cr1", "distance_Å": 6.96, "neighbours": 2, "J_meV": -1.3}, {"pair": "Cr2–Cr2", "distance_Å": 3.48, "neighbours": 2, "J_meV": 5.7}, {"pair": "Cr2–Cr2", "distance_Å": 4.75, "neighbours": 2, "J_meV": 7.3}, {"pair": "Cr2–Cr2", "distance_Å": 5.89, "neighbours": 4, "J_meV": 0.13}, {"pair": "Cr2–Cr2", "distance_Å": 6.96, "neighbours": 2, "J_meV": -1.5}, {"pair": "Cr1–Cr2", "distance_Å": 3.58, "neighbours": 4, "J_meV": 13.3}, {"pair": "Cr1–Cr2", "distance_Å": 6.08, "neighbours": 4, "J_meV": 0.17}, {"pair": "Cr1–Cr2", "distance_Å": 6.34, "neighbours": 4, "J_meV": 0.06}]}, "ground_state": {"method": "r²SCAN+rVV10", "program": "dft", "energy_above_hull_meV_per_atom": 2, "magnetic_order": "ferromagnetic", "kind_of_order_is_decided_in_this_method": false}, "notes_on_the_results": {"notes": ["They are fitted to E = −Σ J e·e over pairs of unit vectors, so a positive J favours parallel spins. There are 11 couplings, out to 7.0 Å, which take in those of longer bonds. The fit misses the energies by 0.06 meV per spin, where those energies span 57 meV per spin.", "All of one atom's couplings add up to: Cr1 +84.5, Cr2 +77.6 meV.", "In the model this order is stable against every small turn, so no spiral, canting or other order lies lower.", "In one direction its order has next to no stiffness, since its layers or chains are hardly coupled or since couplings cancel, and a lone layer or chain of such spins never quite orders. So the Monte Carlo's figure is only an estimate: the temperature at which the order spreads across the finite sample that was simulated, or across one of its layers. Whether and where the real crystal orders would depend on its anisotropy and on quantum fluctuations, which are left out.", "The magnons are from linear spin-wave theory without anisotropy. Their stiffness is the geometric mean of three principal values that run from 4.9 to 210 meV Å².", "The remaining notes are on the crystal's structure and ground state.", "The magnetic order is undecided, since the lowest states are too close to rank with confidence.", "The gap depends on the order: in r²SCAN+rVV10 and on the same k-points, another state, with opposed spins and no net moment, has a gap that is 0.13 eV wider."]}, "run_times": {"this_property": ["r²SCAN+rVV10 single point, 23 runs (spin-polarised): from 51 s (6 atoms, 500 k-points) to 4.7 min (18 atoms, 180 k-points) on 4 vCPUs (Intel Xeon), summing to 51 min.", "UppASD, classical Heisenberg Monte Carlo temperature scan with the model's ground state and spin waves (2 spins and 22 couplings per cell, supercells of some thousands of spins): 31 s on 16 vCPUs (AMD EPYC).", "Together these used 3.6 vCPU-hours."]}}